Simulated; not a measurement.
{"film": "amorphous In–Zn oxide (In:Zn = 2:1)", "defect": "none", "method": "Plane-wave PAW DFT in VASP 6.6.1, with the potentials In_d, Ga_d_GW, Zn, O and H, at 450 eV, in a periodic amorphous cell of about 72 metal atoms, made self-consistent at the one k-point (¼, ¼, ¼). Each run begins with a rough one in PBEsol, which in a charged cell gives a BRMIX warning, as it starts from neutral atoms. Every run is a single point at a structure that r²SCAN relaxed in our DFT code, in a cell that a learned potential had quenched. The O K edge is the absorption of X-rays by one O's 1s electron, in the dipole approximation, as the mean of three polarisations. The cell is made self-consistent, without spin, with a whole 1s electron or half of one taken from that O and from the cell, in the meta-GGA r²SCAN or LAK. With that density held, the empty levels are found at four special k-points. A line's energy is its level, plus the cost in total energy of the whole hole in the same functional, plus one constant for each method, which puts crystalline ZnO's highest peak at 537.6 eV, the median of seven published spectra, which span 1.1 eV. Lines are Gaussians, 1 eV wide at half height, and there are no vibrations or excitations of a second electron. Everything is for 528 to 548 eV. The edge is where the cross-section first reaches 0.25 Mb, the mean energy is weighted by it, and a peak is a maximum that stands out by 3% of the highest. An initial-state shift is the depth of r²SCAN's 1s level with no hole, less the mean in the perfect cell. The O were drawn at random. In, Ga and Zn count as bonded to O within 2.65, 2.35 and 2.5 Å, and to H within 2.45, 2.2 and 2.25, and H to O within 1.3.", "film's_making": "The film is modelled by 8 cubic, periodic and stoichiometric cells of 168 atoms, with no surface and no hydrogen of their own. A learned potential cooled each from a melt, at 30 K/ps from 1,900 to 700 K, at no pressure. Most compositions were cooled more slowly, but those like this one then tend to crystallise. r²SCAN relaxed the cells to zero pressure, though a cube keeps a shear stress of about 1 GPa, and aged them: it put a vacancy (neutral, and +2) or a proton at each O, or a hydride beside each metal atom, relaxed, undid that and relaxed again, and kept any form that was over 0.04 eV lower with no O–O or metal–metal bond. A wider search can still find lower ones. A sputtered or ALD film isn't made so, and its structure may differ.", "known_errors": "At three sites in r²SCAN with a whole hole, a 3×3×3 mesh in place of the four k-points changed the cross-section by 1% on average, and moved the edge and peaks by at most 0.1 eV, though a faint peak can come or go. No larger cell was tried, and no second code has repeated a spectrum.", "lab_check": "Six measured peaks of crystalline β-Ga₂O₃, In₂O₃ and Mg(OH)₂ were compared with our nearest ones. On the scale that we had fixed beforehand, from the highest peaks of ZnO and MgO, r²SCAN's with a whole hole were 1.0 eV off on average, or 30% of the peaks' spacing, which misses our bar of 15%. That matched different peaks of MgO, so after seeing the spectra we set the scale here on ZnO alone. On it the miss is 0.5 eV (15%) with a whole hole in either functional, which is no fresh test. Half a hole does as well on the oxides, but gives no separate first peak in the hydroxide. The heights weren't checked, and we found no measured spectrum of a film like these or of a defect.", "series": "O K edges: perfect cells of amorphous In–Zn oxide (In:Zn = 2:1)", "cell": {"name": "cell 2", "atoms": "In48 Zn24 O96", "side_Å": 13.0, "film's_density_g/cm³": 6.48}, "atoms": [{"O": "atom 107", "neighbours_(and_how_many_O_each_metal_has)": "Zn at 2.10 Å (4 O), In at 2.13 Å (5 O), In at 2.15 Å (6 O), In at 2.21 Å (6 O)", "initial-state_shift_in_r²SCAN_eV": 0.27, "cross-section_in_Mb_at_every_0.5_eV_from_528_eV": {"r²SCAN, whole hole": "0.00 0.00 0.00 0.00 0.00 0.02 0.08 0.24 0.53 0.83 0.94 0.96 0.90 0.75 0.64 0.58 0.54 0.56 0.60 0.62 0.65 0.64 0.61 0.61 0.68 0.74 0.68 0.55 0.46 0.40 0.35 0.31 0.29 0.31 0.31 0.32 0.33 0.31 0.31 0.31 0.32"}, "peaks_in_eV_(and_Mb)": {"r²SCAN, whole hole": "533.4 (0.96), 538.1 (0.65), 540.5 (0.74)", "r²SCAN, half a hole": "533.4 (1.03), 537.4 (0.75), 540.4 (0.95), 545.4 (0.39)", "LAK, whole hole": "533.5 (0.94), 538.2 (0.62), 540.5 (0.70), 545.9 (0.33)"}, "edge_eV": {"r²SCAN, whole hole": 531.52, "r²SCAN, half a hole": 531.3, "LAK, whole hole": 531.46}, "mean_energy_eV": {"r²SCAN, whole hole": 538.31, "r²SCAN, half a hole": 538.42, "LAK, whole hole": 538.31}}, {"O": "atom 79", "neighbours_(and_how_many_O_each_metal_has)": "In at 2.12 Å (5 O), In at 2.15 Å (6 O), In at 2.39 Å (6 O), In at 2.40 Å (6 O)", "initial-state_shift_in_r²SCAN_eV": 0.54, "cross-section_in_Mb_at_every_0.5_eV_from_528_eV": {"r²SCAN, whole hole": "0.00 0.00 0.00 0.00 0.01 0.05 0.13 0.30 0.59 1.03 1.49 1.39 0.89 0.55 0.42 0.36 0.38 0.51 0.64 0.64 0.57 0.57 0.60 0.62 0.61 0.55 0.49 0.46 0.41 0.34 0.29 0.26 0.27 0.27 0.24 0.24 0.24 0.26 0.28 0.30 0.34"}, "peaks_in_eV_(and_Mb)": {"r²SCAN, whole hole": "533.2 (1.53), 537.2 (0.66), 539.6 (0.62)", "r²SCAN, half a hole": "533.2 (1.66), 539.4 (0.78)", "LAK, whole hole": "533.1 (1.49), 537.2 (0.63), 539.5 (0.61)"}, "edge_eV": {"r²SCAN, whole hole": 531.38, "r²SCAN, half a hole": 531.22, "LAK, whole hole": 531.32}, "mean_energy_eV": {"r²SCAN, whole hole": 537.73, "r²SCAN, half a hole": 537.74, "LAK, whole hole": 537.71}}, {"O": "atom 154", "neighbours_(and_how_many_O_each_metal_has)": "In at 2.12 Å (5 O), In at 2.16 Å (6 O), In at 2.18 Å (5 O), In at 2.24 Å (5 O)", "initial-state_shift_in_r²SCAN_eV": 0.24, "cross-section_in_Mb_at_every_0.5_eV_from_528_eV": {"r²SCAN, whole hole": "0.00 0.00 0.00 0.00 0.00 0.01 0.05 0.14 0.35 0.75 1.12 1.25 1.09 0.84 0.71 0.63 0.56 0.50 0.50 0.54 0.55 0.60 0.69 0.67 0.52 0.39 0.39 0.45 0.45 0.41 0.37 0.34 0.35 0.33 0.31 0.32 0.34 0.37 0.39 0.42 0.47"}, "peaks_in_eV_(and_Mb)": {"r²SCAN, whole hole": "533.4 (1.25), 539.1 (0.70), 541.7 (0.46)", "r²SCAN, half a hole": "533.7 (1.41), 539.1 (0.90), 541.5 (0.58)", "LAK, whole hole": "533.4 (1.18), 539.2 (0.67), 541.8 (0.44)"}, "edge_eV": {"r²SCAN, whole hole": 531.81, "r²SCAN, half a hole": 531.69, "LAK, whole hole": 531.74}, "mean_energy_eV": {"r²SCAN, whole hole": 538.35, "r²SCAN, half a hole": 538.39, "LAK, whole hole": 538.35}}, {"O": "atom 133", "neighbours_(and_how_many_O_each_metal_has)": "Zn at 2.00 Å (4 O), Zn at 2.01 Å (4 O), In at 2.15 Å (6 O), Zn at 2.20 Å (5 O)", "initial-state_shift_in_r²SCAN_eV": 0.0, "cross-section_in_Mb_at_every_0.5_eV_from_528_eV": {"r²SCAN, whole hole": "0.00 0.00 0.00 0.00 0.01 0.03 0.09 0.18 0.34 0.58 0.88 1.06 1.07 1.03 0.96 0.76 0.57 0.58 0.66 0.75 0.77 0.70 0.56 0.45 0.42 0.47 0.51 0.51 0.47 0.41 0.37 0.35 0.32 0.29 0.30 0.34 0.38 0.38 0.35 0.32 0.32"}, "peaks_in_eV_(and_Mb)": {"r²SCAN, whole hole": "533.8 (1.07), 537.8 (0.77), 541.2 (0.52), 546.3 (0.38)", "r²SCAN, half a hole": "534.5 (1.18), 537.7 (0.97), 541.0 (0.68), 546.1 (0.45)", "LAK, whole hole": "533.7 (1.07), 537.9 (0.74), 541.2 (0.50), 546.3 (0.38)"}, "edge_eV": {"r²SCAN, whole hole": 531.74, "r²SCAN, half a hole": 531.61, "LAK, whole hole": 531.71}, "mean_energy_eV": {"r²SCAN, whole hole": 538.26, "r²SCAN, half a hole": 538.41, "LAK, whole hole": 538.21}}, {"O": "atom 81", "neighbours_(and_how_many_O_each_metal_has)": "In at 2.01 Å (4 O), In at 2.07 Å (6 O), In at 2.14 Å (5 O)", "initial-state_shift_in_r²SCAN_eV": -0.14, "cross-section_in_Mb_at_every_0.5_eV_from_528_eV": {"r²SCAN, whole hole": "0.00 0.00 0.00 0.00 0.01 0.05 0.18 0.41 0.68 0.83 0.84 0.74 0.63 0.56 0.64 0.71 0.64 0.62 0.61 0.52 0.47 0.52 0.60 0.63 0.59 0.56 0.55 0.51 0.47 0.44 0.41 0.39 0.37 0.38 0.39 0.40 0.41 0.39 0.39 0.40 0.41"}, "peaks_in_eV_(and_Mb)": {"r²SCAN, whole hole": "532.7 (0.85), 535.4 (0.71), 539.4 (0.63)", "r²SCAN, half a hole": "533.2 (0.90), 535.3 (0.82), 539.2 (0.72), 545.4 (0.48)", "LAK, whole hole": "532.7 (0.82), 535.3 (0.71), 536.7 (0.61), 539.4 (0.59)"}, "edge_eV": {"r²SCAN, whole hole": 531.18, "r²SCAN, half a hole": 531.01, "LAK, whole hole": 531.14}, "mean_energy_eV": {"r²SCAN, whole hole": 538.58, "r²SCAN, half a hole": 538.67, "LAK, whole hole": 538.56}}, {"O": "atom 162", "neighbours_(and_how_many_O_each_metal_has)": "Zn at 1.93 Å (4 O), Zn at 1.96 Å (5 O), In at 2.01 Å (5 O), Zn at 2.07 Å (5 O)", "initial-state_shift_in_r²SCAN_eV": -0.27, "cross-section_in_Mb_at_every_0.5_eV_from_528_eV": {"r²SCAN, whole hole": "0.00 0.00 0.00 0.00 0.02 0.05 0.11 0.21 0.34 0.41 0.43 0.49 0.57 0.75 0.98 0.91 0.74 0.75 0.80 0.83 0.81 0.71 0.65 0.67 0.66 0.62 0.57 0.55 0.56 0.55 0.48 0.41 0.39 0.39 0.39 0.40 0.42 0.40 0.36 0.34 0.34"}, "peaks_in_eV_(and_Mb)": {"r²SCAN, whole hole": "535.1 (1.00), 537.6 (0.83), 546.0 (0.42)", "r²SCAN, half a hole": "535.0 (0.93), 537.6 (0.96), 545.7 (0.51)", "LAK, whole hole": "535.1 (0.96), 537.6 (0.80), 545.9 (0.41)"}, "edge_eV": {"r²SCAN, whole hole": 531.65, "r²SCAN, half a hole": 531.54, "LAK, whole hole": 531.58}, "mean_energy_eV": {"r²SCAN, whole hole": 538.97, "r²SCAN, half a hole": 539.22, "LAK, whole hole": 538.92}}, {"O": "atom 82", "neighbours_(and_how_many_O_each_metal_has)": "Zn at 1.95 Å (4 O), In at 2.09 Å (6 O), In at 2.11 Å (6 O)", "initial-state_shift_in_r²SCAN_eV": -0.5, "cross-section_in_Mb_at_every_0.5_eV_from_528_eV": {"r²SCAN, whole hole": "0.00 0.00 0.00 0.01 0.04 0.12 0.28 0.47 0.69 0.84 0.77 0.61 0.49 0.43 0.49 0.58 0.63 0.66 0.65 0.63 0.66 0.69 0.69 0.62 0.56 0.55 0.57 0.57 0.56 0.54 0.50 0.44 0.38 0.36 0.40 0.44 0.38 0.32 0.33 0.35 0.34"}, "peaks_in_eV_(and_Mb)": {"r²SCAN, whole hole": "532.5 (0.85), 536.6 (0.66), 538.8 (0.69), 541.4 (0.57), 545.4 (0.44)", "r²SCAN, half a hole": "532.6 (0.94), 538.7 (0.80), 540.9 (0.73), 545.0 (0.51)", "LAK, whole hole": "532.6 (0.83), 536.7 (0.64), 538.8 (0.67), 541.5 (0.57), 545.4 (0.43)"}, "edge_eV": {"r²SCAN, whole hole": 530.93, "r²SCAN, half a hole": 530.7, "LAK, whole hole": 530.91}, "mean_energy_eV": {"r²SCAN, whole hole": 538.6, "r²SCAN, half a hole": 538.66, "LAK, whole hole": 538.58}}, {"O": "atom 93", "neighbours_(and_how_many_O_each_metal_has)": "In at 2.13 Å (6 O), In at 2.17 Å (5 O), In at 2.18 Å (5 O), In at 2.24 Å (5 O)", "initial-state_shift_in_r²SCAN_eV": -0.1, "cross-section_in_Mb_at_every_0.5_eV_from_528_eV": {"r²SCAN, whole hole": "0.00 0.00 0.00 0.00 0.01 0.04 0.10 0.25 0.49 0.79 1.01 1.01 0.78 0.53 0.44 0.50 0.62 0.68 0.71 0.71 0.73 0.71 0.73 0.79 0.76 0.63 0.51 0.43 0.40 0.39 0.35 0.28 0.24 0.26 0.29 0.32 0.33 0.33 0.31 0.31 0.31"}, "peaks_in_eV_(and_Mb)": {"r²SCAN, whole hole": "533.2 (1.04), 539.6 (0.79)", "r²SCAN, half a hole": "533.3 (1.09), 539.7 (0.97), 545.7 (0.38)", "LAK, whole hole": "533.2 (0.99), 537.0 (0.70), 539.7 (0.75)"}, "edge_eV": {"r²SCAN, whole hole": 531.51, "r²SCAN, half a hole": 531.34, "LAK, whole hole": 531.48}, "mean_energy_eV": {"r²SCAN, whole hole": 538.29, "r²SCAN, half a hole": 538.39, "LAK, whole hole": 538.3}}], "mean_spectrum_of_those_atoms": {"cross-section_in_Mb_at_every_0.5_eV_from_528_eV": {"r²SCAN, whole hole": "0.00 0.00 0.00 0.00 0.01 0.05 0.13 0.28 0.50 0.76 0.93 0.94 0.80 0.68 0.66 0.63 0.59 0.61 0.65 0.66 0.65 0.64 0.64 0.63 0.60 0.56 0.53 0.51 0.47 0.44 0.39 0.35 0.33 0.32 0.33 0.35 0.35 0.34 0.34 0.34 0.36", "r²SCAN, half a hole": "0.00 0.00 0.00 0.01 0.04 0.09 0.18 0.32 0.52 0.77 0.97 1.01 0.91 0.80 0.75 0.70 0.69 0.72 0.75 0.77 0.76 0.77 0.78 0.77 0.74 0.72 0.69 0.65 0.59 0.52 0.45 0.41 0.39 0.38 0.40 0.41 0.40 0.39 0.39 0.39 0.40", "LAK, whole hole": "0.00 0.00 0.00 0.00 0.02 0.05 0.14 0.29 0.51 0.76 0.91 0.91 0.79 0.68 0.65 0.61 0.56 0.58 0.62 0.63 0.62 0.61 0.61 0.60 0.58 0.54 0.51 0.49 0.46 0.43 0.39 0.34 0.32 0.32 0.33 0.34 0.35 0.34 0.34 0.34 0.35"}, "peaks_in_eV_(and_Mb)": {"r²SCAN, whole hole": "533.2 (0.96), 537.4 (0.66)", "r²SCAN, half a hole": "533.3 (1.02), 539.0 (0.78)", "LAK, whole hole": "533.2 (0.93), 537.2 (0.63)"}, "edge_eV": {"r²SCAN, whole hole": 531.43, "r²SCAN, half a hole": 531.27, "LAK, whole hole": 531.39}, "mean_energy_eV": {"r²SCAN, whole hole": 538.39, "r²SCAN, half a hole": 538.49, "LAK, whole hole": 538.38}}, "run_times": ["r²SCAN ground state, with core levels and field gradients, in VASP (168 atoms): 731 s on 16 vCPUs (AMD EPYC).", "r²SCAN single point with a core hole, and its absorption at that density, in VASP, 8 runs (168 atoms): 1,764 to 4,131 s each on 16 vCPUs (AMD EPYC, Intel Xeon).", "r²SCAN single point with half a core hole, and its absorption at that density, in VASP, 8 runs (168 atoms): 1,829 to 3,880 s each on 16 vCPUs (AMD EPYC, Intel Xeon).", "LAK single point with a core hole, and its absorption at that density, in VASP, 8 runs (168 atoms): 1,451 to 2,603 s each on 16 vCPUs (AMD EPYC, Intel Xeon).", "LAK ground state, with core levels and field gradients, in VASP (168 atoms): 546 s on 16 vCPUs (AMD EPYC)."]}